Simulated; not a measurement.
{"formula": "Y2GeTe4", "space_group": "C2/m", "property": "infrared spectrum", "method": {"name": "r²SCAN+rVV10, from the harmonic vibrations at Γ and the Born charges, with the response to a field in r²SCAN", "program": "dft", "known_error": "In our tests of r²SCAN on 200 measured infrared and Raman lines of 41 crystals, half of the frequencies were within 1.6% and nine in ten within 7%, soft ones worst, but no intensity was compared with a measurement."}, "notes": ["By symmetry, the optical modes are 6Ag + 3Bg, seen in Raman spectra alone; and 3Au + 6Bu, seen in infrared spectra alone.", "Only a few kinds of bond are examined in naming a mode's motion, so it may also stretch others.", "The lines are at their harmonic, transverse frequencies. Stability away from Γ wasn't calculated. Intensities are areas, averaged over directions and for a mole of the formula as it's written. A relative one has the largest as 100, and is null where symmetry forbids the line. Brackets give the direction of the field that is absorbed. Only the main shares of the kinetic energy are given.", "The values leave out spin–orbit coupling.", "The remaining notes are on the crystal's structure and ground state.", "Without spin–orbit coupling, a narrow gap in r²SCAN+rVV10 of a compound of Sb, Te, Hg or Tl can be too wide as well as too narrow.", "With spin–orbit coupling a gap in r²SCAN+rVV10 is usually too narrow, so it needn't be nearer the real one than the gap without."], "caution": "Some of these results are doubtful; see the notes after them.", "structure": {"cell": {"a": 15.7, "b": 4.319, "c": 7.574, "beta": 117.35}, "sites": [["Y", "4i", 0.2629, 0, 0.2776], ["Ge", "2a", 0, 0, 0], ["Te", "4i", 0.1155, 0, 0.4425], ["Te", "4i", 0.371, 0, 0.0257]], "relaxed_in": "r²SCAN+rVV10", "starting_structure": "a calculated one from the Alexandria database"}, "values": {"infrared_active_lines": 9, "strongest_line_cm-1": 141, "its_intensity_km_per_mol": 785, "total_intensity_km_per_mol": 3122, "highest_polar_longitudinal_frequency_cm-1": 199, "lines": [{"frequency_cm-1": 42, "symmetry": "Au (∥ b)", "relative_intensity": 40, "raman_active": false, "kinetic_energy": "Ge 89%"}, {"frequency_cm-1": 58, "symmetry": "Ag", "relative_intensity": null, "raman_active": true, "kinetic_energy": "Te 68%, Y 32%"}, {"frequency_cm-1": 62, "symmetry": "Bg", "relative_intensity": null, "raman_active": true, "kinetic_energy": "Te 67%, Y 33%"}, {"frequency_cm-1": 73, "symmetry": "Bu (⊥ b)", "relative_intensity": 99, "raman_active": false, "kinetic_energy": "Ge 48%, Te 42%"}, {"frequency_cm-1": 81, "symmetry": "Bu (⊥ b)", "relative_intensity": 3, "raman_active": false, "kinetic_energy": "Te 67%, Ge 25%"}, {"frequency_cm-1": 82, "symmetry": "Ag", "relative_intensity": null, "raman_active": true, "kinetic_energy": "Te 85%"}, {"frequency_cm-1": 86, "symmetry": "Au (∥ b)", "relative_intensity": 28, "raman_active": false, "kinetic_energy": "Te 93%"}, {"frequency_cm-1": 103, "symmetry": "Bg", "relative_intensity": null, "raman_active": true, "kinetic_energy": "Te 100%"}, {"frequency_cm-1": 107, "symmetry": "Ag", "relative_intensity": null, "raman_active": true, "kinetic_energy": "Te 92%"}, {"frequency_cm-1": 107, "symmetry": "Bu (⊥ b)", "relative_intensity": 24, "raman_active": false, "kinetic_energy": "Ge 72%, Te 17%"}, {"frequency_cm-1": 119, "symmetry": "Bu (⊥ b)", "relative_intensity": 11, "raman_active": false, "kinetic_energy": "Te 93%"}, {"frequency_cm-1": 120, "symmetry": "Ag", "relative_intensity": null, "raman_active": true, "kinetic_energy": "Te 86%"}, {"frequency_cm-1": 135, "symmetry": "Au (∥ b)", "relative_intensity": 78, "raman_active": false, "kinetic_energy": "Y 66%, Te 34%", "motion": "stretches Y–Te"}, {"frequency_cm-1": 137, "symmetry": "Bg", "relative_intensity": null, "raman_active": true, "kinetic_energy": "Y 66%, Te 34%", "motion": "stretches Y–Te"}, {"frequency_cm-1": 141, "symmetry": "Bu (⊥ b)", "relative_intensity": 100, "raman_active": false, "kinetic_energy": "Y 55%, Te 34%", "motion": "stretches Y–Te"}, {"frequency_cm-1": 152, "symmetry": "Ag", "relative_intensity": null, "raman_active": true, "kinetic_energy": "Y 50%, Te 50%", "motion": "stretches Y–Te"}, {"frequency_cm-1": 184, "symmetry": "Ag", "relative_intensity": null, "raman_active": true, "kinetic_energy": "Y 82%, Te 18%", "motion": "stretches Y–Te"}, {"frequency_cm-1": 186, "symmetry": "Bu (⊥ b)", "relative_intensity": 14, "raman_active": false, "kinetic_energy": "Y 66%, Ge 21%", "motion": "stretches Y–Te"}]}, "ground_state": {"method": "r²SCAN+rVV10", "program": "dft", "energy_above_hull_meV_per_atom": 72, "magnetic_order": "none"}, "notes_on_the_results": {"notes": ["The second strongest line, at 73 cm⁻¹, is 99% as strong as the strongest, so a small error could make them change places.", "The Born charges, as means over directions and each element's atoms, are 4.09 for Y, 4.69 for Ge and −3.22 for Te. A line's dipole needn't follow from the mean Born charges, since their principal values run from 3.11 to 5.73 for Ge and from −4.37 to −1.50 for Te."]}, "run_times": {"this_property": ["r²SCAN+rVV10 finite-difference Γ-point phonons with their ground state, 2 runs (7 atoms): 87 s (96 k-points) and 2.4 min (384 k-points) on 16 vCPUs (Intel Xeon).", "r²SCAN DFPT permittivity and Born charges with their ground state (7 atoms, 96 k-points, further k-points of its own for the field's response): 31 s on 16 vCPUs (AMD EPYC).", "Together these used 70 vCPU-minutes."]}}